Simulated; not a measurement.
{"formula": "ZrSiO4", "space_group": "I4_1/amd", "property": "a dopant's or impurity's charge states, levels and formation energy", "of": {"defect": "Pb on Zr's site"}, "series": ["Guests on Zr's site in ZrSiO4 (I4_1/amd)", "Pb on Zr's site in different crystals"], "results": {"r²SCAN": {"method": {"name": "r²SCAN supercell at one k-point, searched from several starting structures in PBEsol, corrected for its size, and set against HSE06's band edges, with the energies of the states that are stable or nearly so from a larger supercell of 252 atoms", "program": "VASP 6.6.1 for the supercells and the alignment of the band edges, and our DFT code for the host's permittivities, gap in HSE06 and competing phases, with our own scripts for the search, the relaxations and the size correction", "known_error": "As it's run here, against 16 measured levels of s and p elements on a site (12 in Si or Ge), this method was 0.09 eV off on average, or 7% of the gap (34% at worst), where guessing mid-gap is 31% off. That passed our mark. It gave no value for 2 more. The tests of the method as it's run here weren't blind: the calculation, and our rules for which values count, were refined after results on those cases had been seen, though nothing was fitted to them. Formation energies were checked only for 8 interstitial 3d metals in Si, and were 0.43 eV (16%) from measured ones on average, and mostly too low.", "formation_energies": "They are VASP's, all lowered by 0.10 eV, which is our DFT code's difference from it on single points at a charge of 0, each with its own elements. That is because VASP's PAW files here are lighter."}, "values": {"host_band_gap_in_HSE06_eV": 6.45, "stable_charges": [0, -1, -2], "transition_levels": [{"charges": "0/-1", "above_valence_band_eV": 3.52, "below_conduction_band_eV": 2.93}, {"charges": "-1/-2", "above_valence_band_eV": 3.63, "below_conduction_band_eV": 2.82}], "formation_energy_with_fermi_level_at_valence_band_top_eV": {"0": 1.67, "-1": 5.19, "-2": 8.82}, "formation_energy_with_fermi_level_in_mid_gap_eV": 1.67, "growth_for_these_energies": {"favours_the_defect": "most", "chemical_potentials_from_elements_at_0_K_eV": {"Pb": -1.69, "Zr": -9.29}, "in_equilibrium_with": ["O₂ gas at 1000 K and 1 bar", "solid PbSiO₃ from the Materials Project"]}, "unpaired_electrons": {"0": 0, "-1": 1, "-2": 0}, "capture_of_a_carrier": {"charge_before": -1, "captures": "hole", "zero_phonon_line_eV": 3.52, "relaxation_energy_eV": 1.02, "mean_phonon_energy_meV": 77, "huang_rhys_factor": 13.3, "classical_barrier_to_nonradiative_capture_eV": 1.52, "emission_peak_if_radiative_eV": 2.5, "emission_width_at_300_K_eV": 0.7}}, "bader_charges": {"method": "Bader's partition of r²SCAN's density in our DFT code, on VASP's structures and spins, in units of e. They are usually much smaller than formal charges.", "by_the_cell's_charge": {"0": {"guest": 2.38, "atom_that_it_replaces": 2.77, "nearest_neighbours": [{"element": "O", "count": 8, "mean_charge": -1.47, "in_the_perfect_crystal": -1.52}]}, "−1": {"guest": 1.92, "atom_that_it_replaces": 2.77, "nearest_neighbours": [{"element": "O", "count": 8, "mean_charge": -1.5, "in_the_perfect_crystal": -1.52}]}, "−2": {"guest": 1.51, "atom_that_it_replaces": 2.77, "nearest_neighbours": [{"element": "O", "count": 8, "mean_charge": -1.53, "in_the_perfect_crystal": -1.52}]}}}, "second_code": {"method": "Our DFT code repeated the stable states in r²SCAN as single points on VASP's structures and spins, with its own PAW files and its own energies of the elements. It then searched each for a lower electronic state, with the spin free and the atoms held. The structures, the band edges, any change in a larger supercell and any hydrogen-like estimate are taken from the first calculation, so those aren't checked. For a localised carrier only the closed shell at its structure was repeated, since its energy is taken from that.", "levels_above_valence_band": {"(0/−1)": {"VASP_eV": 3.52, "dft_eV": 3.56, "difference_as_percent_of_the_gap": 0.6}, "(−1/−2)": {"VASP_eV": 3.63, "dft_eV": 3.64, "difference_as_percent_of_the_gap": 0.1}}, "formation_energy_from_the_elements_in_mid_gap": {"VASP_eV": 9.37, "dft_eV": 9.27, "difference_as_percent": -1.1}, "search_by_charge": {"0": "It found no state more than 0.05 eV lower.", "−1": "It found no state more than 0.05 eV lower.", "−2": "It found no state more than 0.05 eV lower."}}, "g0w0": {"method": "Our DFT code ran G₀W₀ from r²SCAN, without spin–orbit coupling, on the host's own cell, with a k-mesh of 3×3×3, and on the defect's closed shells, with the supercell's 96 sites and one k-point. A closed shell's quasiparticle gives the level with the atoms held, and our own code corrects that for the cell's size, taking its charge as a point. VASP's energy of the relaxation that follows is added where an electron leaves, and subtracted where one arrives. A level that takes several electrons at once is the mean of its steps. These levels weren't converged in the cell's size or checked against measurements, and a d or f level can depend strongly on the functional from which G₀W₀ starts.", "host's_gap_eV": 7.19, "levels": {"(0/−1)": {"r²SCAN's_level_as_percent_of_HSE06's_gap": 55, "G₀W₀'s_level_above_its_valence_band_eV": 3.66, "as_percent_of_its_gap": 51, "steps": [{"from_charge": 0, "to_charge": -1, "G₀W₀'s_level_with_the_atoms_held_eV": 4.83, "r²SCAN's_relaxation_energy_eV": 1.17, "change_in_a_larger_supercell_eV": 0.01}]}, "(−1/−2)": {"r²SCAN's_level_as_percent_of_HSE06's_gap": 56, "G₀W₀'s_level_above_its_valence_band_eV": 3.67, "as_percent_of_its_gap": 51, "steps": [{"from_charge": -2, "to_charge": -1, "G₀W₀'s_level_with_the_atoms_held_eV": 2.83, "r²SCAN's_relaxation_energy_eV": 0.89, "change_in_a_larger_supercell_eV": -0.05}]}}}}, "HSE06": {"method": {"name": "HSE06 supercell at one k-point, with the atoms relaxed from where r²SCAN left them after a search in PBEsol, and corrected for its size, with r²SCAN's changes of energy in a larger supercell of 252 atoms", "program": "Our DFT code, after the semilocal runs in VASP 6.6.1, with our own scripts for the search, the relaxations and the size correction", "known_error": "As it's run here, against 18 measured levels of s and p elements on a site (13 in Si or Ge), this method was 0.08 eV off on average, or 9% of the gap (36% at worst), and mostly too high, where guessing mid-gap is 32% off. That passed our mark. The tests of the method as it's run here weren't blind: the calculation, and our rules for which values count, were refined after results on those cases had been seen, though nothing was fitted to them."}, "values": {"host_band_gap_eV": 6.46, "stable_charges": [0, -1, -2], "further_charges_may_be_stable": true, "transition_levels": [{"charges": "0/-1", "above_valence_band_eV": 3.49, "below_conduction_band_eV": 2.97}, {"charges": "-1/-2", "above_valence_band_eV": 3.49, "below_conduction_band_eV": 2.96}], "capture_of_a_carrier": {"charge_before": -1, "captures": "hole", "zero_phonon_line_eV": 3.49, "relaxation_energy_eV": 1.11, "mean_phonon_energy_meV": 79, "huang_rhys_factor": 14.2, "classical_barrier_to_nonradiative_capture_eV": 1.27, "emission_peak_if_radiative_eV": 2.37, "emission_width_at_300_K_eV": 0.73}}}, "DD-RSH-CAM": {"method": {"name": "DD-RSH-CAM supercell at one k-point, with the atoms relaxed from where r²SCAN left them after a search in PBEsol, and corrected for its size, with r²SCAN's changes of energy in a larger supercell of 252 atoms", "program": "Our DFT code, after the semilocal runs in VASP 6.6.1, with our own scripts for the search, the relaxations and the size correction", "known_error": "As it's run here, against 16 measured levels of s and p elements on a site (13 in Si or Ge), this method was 0.10 eV off on average, or 10% of the gap (42% at worst), and mostly too high, where guessing mid-gap is 31% off. That passed our mark. It gave no value for 2 more. The tests of the method as it's run here weren't blind: the calculation, and our rules for which values count, were refined after results on those cases had been seen, though nothing was fitted to them."}, "values": {"host_band_gap_eV": 8.0, "stable_charges": null, "transition_levels": [{"charges": "+1/0", "above_valence_band_eV": null, "below_conduction_band_eV": null}, {"charges": "0/-2", "above_valence_band_eV": 4.43, "below_conduction_band_eV": 3.56}]}}}, "agreement": "The functionals r²SCAN and HSE06 agree that this defect can turn negative (an acceptor level), and that it is stable at a charge of 0, −1 and −2. A level counts here however deep it is, and needn't dope the crystal. Further charges may be stable in HSE06. The defect has no settled list of charges in DD-RSH-CAM. Of the levels that can be compared, (−1/−2) differs most: r²SCAN and HSE06 put it 56% and 54% of the way up their gaps, and differ by 2% of the gap. Levels that aren't settled in DD-RSH-CAM are left out of this comparison, and may differ more. These results aren't independent: the hybrids start from r²SCAN's structures and spins, or from each other's, and try no other charge, and r²SCAN takes HSE06's band edges.", "formation_energy_from_the_elements_in_mid_gap": {"about": "The guest comes from its element at 0 K, and any atom that it replaces returns to its own, so no compound limits their chemical potentials. The Fermi level is in the middle of HSE06's gap, and each method has its own lowest charge there. The elements have r²SCAN's structures and magnetic orders in each method, but for weak moments and moves worth under 0.05 eV, and any change that r²SCAN found in a larger supercell is added in each. Unless it's noted otherwise, the r²SCAN and rev-vdW-DF2 values are VASP's, shifted by our DFT code's difference from it on single points in r²SCAN. The HSE06 value comes from the same code and supercells as its levels, with no dispersion forces. The rev-vdW-DF2 value comes from single points in VASP on r²SCAN's structures and spins, at each charge within 0.5 eV of the lowest in r²SCAN. HSE06's and rev-vdW-DF2's formation energies haven't been checked against measurements. HSE06's value rests on elemental Zr, and a hybrid is poorly suited to a metal with partly filled d bands.", "r²SCAN": {"program": "VASP, shifted towards our DFT code", "charge": 0, "energy_eV": 9.27}, "HSE06": {"program": "our DFT code", "charge": 0, "energy_eV": 9.49, "by_charge_with_fermi_level_at_valence_band_top_eV": {"0": 9.49, "−1": 12.98, "−2": 16.47}}, "rev-vdW-DF2": {"program": "VASP, shifted towards our DFT code", "charge": 0, "energy_eV": 9.03}, "agreement": {"on_the_sign": "they agree", "spread_eV": 0.46, "spread_as_percent_of_the_mean_size": 5}}, "explaining_quantities": {"about": "These are for the first supercell, and the charges that came out stable, except those whose energy is only an estimate. Each functional relaxes from the last one's structure, and stops once it's predicted to gain under 8 meV more (16 in r²SCAN, after its first step), so distances may be a few hundredths of an Å off its own minimum, or still the last one's. One k-point can split bonds that should be equal, by as much as 6% for a soft centre in a narrow gap, and so a splitting of that size doesn't show a real distortion. A guest's move off its site may be false too. Orbitals are Kohn–Sham ones at the supercell's one k-point, which misses the band edges, and count from that functional's own valence-band top with no correction for the cell's charge, so they aren't transition levels. The nearest atoms needn't all be bonded.", "host_band_edges_on_r²SCAN's_structure_with_the_mean_potentials_aligned": {"r²SCAN": {"valence_band_top_eV": 0.0, "conduction_band_bottom_eV": 5.23}, "HSE06": {"valence_band_top_eV": -0.82, "conduction_band_bottom_eV": 5.63}}, "host_static_permittivity_in_r²SCAN_principal_values": [11.9, 12.6, 12.6], "r²SCAN": {"moments_and_shares": "within VASP's atomic spheres", "nearest_atoms_of_the_replaced_atom_Å": {"O": [2.13, 2.13, 2.13, 2.13, 2.28, 2.28, 2.28, 2.28]}, "by_charge": {"+1": {"is_settled": false, "nearest_atoms_Å": {"O": [2.12, 2.16, 2.16, 2.27, 2.29, 2.32, 2.33, 2.33]}, "guest_off_its_site_Å": 0.08, "largest_move_of_a_host_atom_Å": 0.12, "percent_of_the_trapped_carrier_on_the_guest": 0}, "0": {"nearest_atoms_Å": {"O": [2.16, 2.16, 2.17, 2.17, 2.33, 2.33, 2.33, 2.33]}, "guest_off_its_site_Å": 0.0, "largest_move_of_a_host_atom_Å": 0.06, "the_cell's_moment_μB": 0, "highest_filled_orbital": {"eV": -0.03, "percent_on_the_guest": 0}, "lowest_empty_orbital": {"eV": 3.02, "percent_on_the_guest": 45}}, "-1": {"no_atom_moved_in_this_functional": true, "nearest_atoms_Å": {"O": [2.26, 2.26, 2.26, 2.26, 2.44, 2.44, 2.44, 2.44]}, "guest_off_its_site_Å": 0.0, "largest_move_of_a_host_atom_Å": 0.16, "the_cell's_moment_μB": 1, "moment_on_the_guest_μB": 0.38, "highest_filled_orbital": {"eV": 2.23, "percent_on_the_guest": 42}, "lowest_empty_orbital": {"eV": 2.79, "percent_on_the_guest": 44}}, "-2": {"no_atom_moved_in_this_functional": true, "nearest_atoms_Å": {"O": [2.33, 2.33, 2.33, 2.33, 2.53, 2.53, 2.54, 2.54]}, "guest_off_its_site_Å": 0.0, "largest_move_of_a_host_atom_Å": 0.26, "the_cell's_moment_μB": 0, "highest_filled_orbital": {"eV": 2.29, "percent_on_the_guest": 42}, "lowest_empty_orbital": {"eV": 5.22, "percent_on_the_guest": 0}}}}, "HSE06": {"moments_and_shares": "Hirshfeld's and Voronoi's, in our DFT code", "nearest_atoms_of_the_replaced_atom_Å": {"O": [2.14, 2.14, 2.14, 2.14, 2.27, 2.27, 2.27, 2.27]}, "by_charge": {"+2": {"is_settled": false, "nearest_atoms_Å": {"O": [2.08, 2.09, 2.17, 2.19, 2.25, 2.28, 2.34, 2.65]}, "guest_off_its_site_Å": 0.27, "largest_move_of_a_host_atom_Å": 0.95, "the_cell's_moment_μB": 0, "highest_filled_orbital": {"eV": -0.06, "percent_on_the_guest": 0}, "lowest_empty_orbital": {"eV": 3.75, "percent_on_the_guest": 36}}, "0": {"nearest_atoms_Å": {"O": [2.16, 2.17, 2.17, 2.17, 2.32, 2.32, 2.33, 2.33]}, "guest_off_its_site_Å": 0.0, "largest_move_of_a_host_atom_Å": 0.05, "the_cell's_moment_μB": 0, "highest_filled_orbital": {"eV": -0.03, "percent_on_the_guest": 0}, "lowest_empty_orbital": {"eV": 4.22, "percent_on_the_guest": 36}}, "-1": {"nearest_atoms_Å": {"O": [2.25, 2.25, 2.25, 2.26, 2.43, 2.43, 2.43, 2.43]}, "guest_off_its_site_Å": 0.0, "largest_move_of_a_host_atom_Å": 0.16, "the_cell's_moment_μB": 1, "moment_on_the_guest_μB": 0.38, "highest_filled_orbital": {"eV": 2.59, "percent_on_the_guest": 35}, "lowest_empty_orbital": {"eV": 3.92, "percent_on_the_guest": 37}}, "-2": {"nearest_atoms_Å": {"O": [2.34, 2.34, 2.34, 2.34, 2.53, 2.53, 2.53, 2.53]}, "guest_off_its_site_Å": 0.0, "largest_move_of_a_host_atom_Å": 0.27, "the_cell's_moment_μB": 0, "highest_filled_orbital": {"eV": 2.53, "percent_on_the_guest": 36}, "lowest_empty_orbital": {"eV": 6.42, "percent_on_the_guest": 0}}}}, "DD-RSH-CAM": {"moments_and_shares": "Hirshfeld's and Voronoi's, in our DFT code", "nearest_atoms_of_the_replaced_atom_Å": {"O": [2.14, 2.14, 2.14, 2.14, 2.27, 2.27, 2.27, 2.27]}, "by_charge": {"+2": {"is_settled": false, "nearest_atoms_Å": {"O": [2.08, 2.09, 2.15, 2.19, 2.24, 2.27, 2.35, 2.65]}, "guest_off_its_site_Å": 0.27, "largest_move_of_a_host_atom_Å": 0.98, "the_cell's_moment_μB": 0, "highest_filled_orbital": {"eV": -0.06, "percent_on_the_guest": 0}, "lowest_empty_orbital": {"eV": 5.29, "percent_on_the_guest": 37}}, "+1": {"is_settled": false, "nearest_atoms_Å": {"O": [2.09, 2.16, 2.16, 2.24, 2.31, 2.31, 2.33, 2.36]}, "guest_off_its_site_Å": 0.15, "largest_move_of_a_host_atom_Å": 0.2, "the_cell's_moment_μB": 1, "moment_on_the_guest_μB": 0.01, "highest_filled_orbital": {"eV": -0.07, "percent_on_the_guest": 0}, "lowest_empty_orbital": {"eV": 3.33, "percent_on_the_guest": 0}}, "0": {"is_settled": false, "nearest_atoms_Å": {"O": [2.16, 2.16, 2.17, 2.17, 2.31, 2.31, 2.31, 2.31]}, "guest_off_its_site_Å": 0.0, "largest_move_of_a_host_atom_Å": 0.05, "the_cell's_moment_μB": 0, "highest_filled_orbital": {"eV": -0.03, "percent_on_the_guest": 0}, "lowest_empty_orbital": {"eV": 5.85, "percent_on_the_guest": 38}}, "-2": {"is_settled": false, "nearest_atoms_Å": {"O": [2.35, 2.35, 2.35, 2.35, 2.53, 2.53, 2.53, 2.53]}, "guest_off_its_site_Å": 0.0, "largest_move_of_a_host_atom_Å": 0.27, "the_cell's_moment_μB": 0, "highest_filled_orbital": {"eV": 2.94, "percent_on_the_guest": 39}, "lowest_empty_orbital": {"eV": 7.94, "percent_on_the_guest": 0}}}}}, "structure": {"host": {"relaxed_in": "r²SCAN", "relaxed_by": "our DFT code", "origin_choice": 2, "cell": {"a": 6.623, "c": 5.988}, "sites": [["Zr", "4a", 0, 0.75, 0.125], ["Si", "4b", 0, 0.25, 0.375], ["O", "16h", 0, 0.066, 0.1958]], "starting_structure": "a measured one from the Crystallography Open Database"}, "defect_in_r²SCAN": {"supercell_vectors_Å": [[6.623, -6.623, 5.988], [6.623, 6.623, 5.988], [-6.623, -6.623, 5.988]], "the_16_nearest_atoms_from_the_guest_by_charge_Å": {"+1, not settled": [["O", 0.0, -2.08, 0.41], ["O", 2.13, 0.09, -0.37], ["O", -2.13, 0.09, -0.37], ["O", 0.0, 2.22, 0.48], ["O", 0.0, -1.17, -1.97], ["O", 0.0, 1.32, -1.91], ["O", 1.24, 0.09, 1.97], ["O", -1.24, 0.09, 1.97], ["Si", 0.0, 0.09, -2.99], ["Si", 0.0, 0.09, 3.03], ["Zr", 0.0, -3.26, -1.5], ["Si", 0.0, -3.26, 1.53], ["Si", 3.32, 0.08, -1.49], ["Si", -3.32, 0.08, -1.49], ["Zr", 3.33, 0.08, 1.53], ["Zr", -3.33, 0.08, 1.53]], "0": [["O", 0.0, -2.13, 0.39], ["O", -2.13, 0.0, -0.39], ["O", 2.13, 0.0, -0.39], ["O", 0.0, 2.13, 0.39], ["O", 0.0, 1.25, -1.97], ["O", 0.0, -1.24, -1.97], ["O", 1.24, 0.0, 1.97], ["O", -1.24, 0.0, 1.98], ["Si", 0.0, 0.0, -3.02], ["Si", 0.0, 0.0, 3.02], ["Si", -3.32, 0.0, -1.5], ["Si", 0.0, -3.32, 1.5], ["Si", 3.32, 0.0, -1.5], ["Zr", 0.0, -3.32, -1.51], ["Zr", -3.32, 0.0, 1.51], ["Si", 0.0, 3.32, 1.5]], "-1": [["O", 0.0, 2.22, 0.38], ["O", 2.23, 0.0, -0.38], ["O", 0.0, -2.23, 0.38], ["O", -2.23, 0.0, -0.38], ["O", 0.0, 1.29, -2.07], ["O", 1.29, 0.0, 2.07], ["O", 0.0, -1.29, -2.07], ["O", -1.29, 0.0, 2.07], ["Si", 0.0, 0.0, 3.04], ["Si", 0.0, 0.0, -3.04], ["Zr", 0.0, 3.31, -1.5], ["Zr", 3.31, 0.0, 1.5], ["Zr", 0.0, -3.31, -1.5], ["Zr", -3.31, 0.0, 1.5], ["Si", 0.0, 3.37, 1.51], ["Si", 3.37, 0.0, -1.51]], "-2": [["O", 2.3, -0.02, -0.37], ["O", 0.0, 2.3, 0.36], ["O", 0.0, -2.3, 0.37], ["O", -2.3, -0.02, -0.37], ["O", 1.33, -0.01, 2.15], ["O", -1.33, 0.0, 2.15], ["O", 0.0, -1.33, -2.16], ["O", 0.0, 1.33, -2.16], ["Si", 0.0, -0.01, 3.05], ["Si", 0.0, 0.0, -3.05], ["Zr", 3.3, -0.01, 1.5], ["Zr", -3.3, -0.01, 1.5], ["Zr", 0.0, 3.3, -1.5], ["Zr", 0.0, -3.3, -1.5], ["Si", 0.0, 3.4, 1.51], ["Si", 0.0, -3.4, 1.51]]}}}, "notes": {"on all the methods": ["Charges from +2 to −2 were calculated, in a supercell of 96 atoms whose images lie 11.1 Å apart. There, at one mean-value k-point, away from Γ, VASP relaxed 46 defect structures with PBEsol, and then, with r²SCAN, the best at each charge that the defect held. A relaxation stops, often at its first step in the second functional, once it is predicted to gain under 4 meV more in the first or 8 meV in the second (16 after its first step), and that gain is counted. One that runs out of steps may have up to 50 meV left. The size correction (after Kumagai and Oba) uses a static permittivity of 11.9 to 12.6 by axis. Of the structures in PBEsol, 24 began from random distortions, at charges of +2, 0, −1 and −2, and eleven of these came to no usable end. Where PBEsol left other forms near the best there, the lowest few were relaxed in r²SCAN too. That stage found no clearly lower state that is counted.", "An electron that might trap itself beside it wasn't sought.", "Only the nearest neighbours are listed, so longer bonds may be left out.", "Every value leaves out spin–orbit coupling, which in r²SCAN hardly changes the host's gap.", "The host was relaxed with its symmetry kept. On a coarser k-mesh that both codes took, VASP's gap with the supercell's PAW files differs from our DFT code's in HSE06 by +0.007 eV (+0.1%), and in DD-RSH-CAM by +0.024 eV (+0.3%).", "DD-RSH-CAM's share of exact exchange comes from the electronic permittivity in r²SCAN, and wasn't made self-consistent. Fitted to the screening in the random-phase approximation on r²SCAN's bands, its inverse range is 1.47 Å⁻¹.", "The search can still miss a lower structure. In 91 settled defects of a random sample, twelve further random starting structures at each charge that they held lowered the least energy at some Fermi level by over 0.1 eV in 11, in r²SCAN's first supercell. The median of those falls was 0.4 eV (17% of the gap), and the largest 1.9 eV. Counting unstable charges too, 27 of 424 states fell by over 0.1 eV. This record's values include no such further random structures.", "To scale any error here, 0.1 eV is 1.6% of this crystal's gap in HSE06. The tests and other runs of ours that the methods' notes cite mostly used earlier builds of the programs."], "on r²SCAN": ["Aligned by the mean electrostatic potential, HSE06's valence-band top lies 0.82 eV below r²SCAN's, and its conduction-band bottom 0.40 eV above r²SCAN's, whose gap is 5.23 eV with the supercell's settings. Unless it is said below, a deep level stays put while those edges move, so its depth changes by that edge's shift.", "With r²SCAN, VASP also relaxed the states that are stable or nearly so in a larger supercell, of 252 atoms whose images lie 14.5 Å apart, and corrected them likewise. That changed their energies by −0.04 eV at +1 with the hole trapped, −0.02 eV at 0, −0.01 eV at −1 and −0.06 eV at −2. The results include those changes, while the structures and the relaxation that follows a capture are the first cell's. Any other charge takes the change of the nearest one that was repeated without a trapped carrier. Counting from the valence-band top, the first cell alone gave (+1/0) at 0.23 eV; (0/−1) at 3.51 eV; (−1/−2) at 3.68 eV. Not all of that is settled.", "At a charge of 0, it has 8 O at 2.16 to 2.33 Å, where Zr had 8 O at 2.14 to 2.27 Å. At a charge of −1, with one unpaired electron and 41% of the atoms' spin on one Pb, it has 8 O at 2.26 to 2.44 Å, where Zr had 8 O at 2.14 to 2.27 Å. At a charge of −2, it has 8 O at 2.33 to 2.54 Å, where Zr had 8 O at 2.14 to 2.27 Å. At a charge of +1 the defect has the localised hole. 56% of its orbital is on one O. The O's bond to Si, of 1.63 Å, lengthens by 0.05 Å, its bond to Pb, of 2.17 Å, lengthens by 0.11 Å, and its bond to Zr, of 2.24 Å, lengthens by 0.10 Å.", "At a charge of +2 it or the atoms near it can rearrange, but the best such structure that was found misses being stable by 0.50 eV where it comes nearest: it has 7 O at 2.08 to 2.32 Å, where Zr had 8 O at 2.14 to 2.27 Å (of which 1 O is now 2.65 Å away), and lies 0.3 Å off the site, and 2 O atoms have moved 0.7 to 0.9 Å off their sites, and two O have formed a bond of 1.52 Å.", "At a charge of −1 the defect can capture a hole from the valence-band top, which frees 3.52 eV. The atoms then move, by 1.4 amu^½ Å in mass-weighted distance, and give 1.02 eV to phonons, so the emission peaks at 2.50 eV. Of that relaxation, 0.33 eV is the correction for the cell's size, mostly for the ions' polarisation beyond it. The motion and its forces are only those within the cell. By the forces that set off that motion, the phonons' mean energy is 77 meV, and so the Huang–Rhys factor is 13. That makes the band 0.66 eV wide at half its height in the cold, and 0.70 eV at 300 K. The two states' parabolas cross 1.5 eV up, which is the classical barrier to capture without light. Any error in HSE06's gap passes into these energies. Stiff modes rule the phonons' mean energy, so the Huang–Rhys factor is a lower bound. The hole is taken from its band's edge, though by this method it first traps itself in this crystal, by 0.32 eV, which would lower the zero-phonon line by as much. In our tests of an earlier version of this method in GaN, emission peaks were 0.15 to 0.9 eV too low, or 4 to 26% of its gap.", "Spin–orbit coupling is left out, and could move a level in the 6p shell of Pb by half an eV or more, though hardly one in its 6s shell.", "A hole traps itself beside it by 0.25 eV, and in the perfect crystal by 0.32 eV, so the defect hardly binds it, and the energy and levels at a charge of +1 aren't counted.", "These numbers aren't settled, and are only for information. With the Fermi level at the valence-band top, the formation energy came out at 1.92 eV at a charge of +2 and 1.42 eV at +1. A localised carrier's energy is from an orbital of the distorted cell without it, and moves with its band edge from r²SCAN to HSE06. Counted from the valence-band top, the runs put the level (+1/0) at 0.25 eV.", "O₂ is taken as no richer than at 1000 K and 1 bar, and all else is at 0 K. With the Fermi level less than 2.04 eV below the conduction-band bottom its energy is below zero, so it would form until it had pushed the Fermi level back.", "In GaN, two holes that spread as far over their neighbours as this one still came out about 0.2 eV too deep, or 6% of its gap, in the larger supercell. The charge −1 is stable by only 0.06 eV, which is within this method's error, so it may not be stable at all. HSE06 often makes so wide a gap too narrow, by a few tenths of an eV or, in the widest, by over 2 eV, so levels may lie further from one edge or both than is given, and one just inside the true gap may be missed. The edges' error also passes into the formation energies of charged states, and of those with a shallow or localised carrier.", "The chemical potentials rest on energies at 0 K in r²SCAN, by our DFT code, of the elements, the host and any competing phases, each relaxed within its symmetry and searched for lower magnetic states in small cells. Those phases were picked from lists of known and predicted crystals by earlier calculations and learned potentials' estimates, so one may have been missed. Unmeasured cells that seem to be only the host with a little of the guest weren't counted.", "The formation energy depends only on the difference between the two chemical potentials, and other pairs may give the same."], "on HSE06": ["Our DFT code then relaxed the perfect cell and five of the defect's structures in HSE06, on the same lattice. The perfect cell's atoms moved by up to 0.01 Å, which gained 0.01 eV, and the defect's structures were given the same moves beforehand. The valence-band top and the gap of 6.46 eV are HSE06's by our DFT code for the crystal's own cell, whose atoms were relaxed likewise, but on a k-mesh and with its symmetry kept. That widened the gap by 0.01 eV.", "The study in r²SCAN has these doubts. A hole traps itself beside it by 0.25 eV, and in the perfect crystal by 0.32 eV, so the defect hardly binds it, and the energy and levels at a charge of +1 aren't counted. The hybrid started only from its structures, so a level beside a charge of +1 isn't settled here either.", "At a charge of +2, some of the holes are in a bond between the host's own O atoms. In HSE06 the lowest such bond that we found in the perfect crystal, calculated likewise, has its own level (+2/0) 0.01 eV below the valence-band top. The defect's state in HSE06 lies about as low as it would with such holes in such bonds far away (by that bond's energy in the first supercell), so they are taken as the host's, and that method counts no charge from +2 up. Whether a charge more positive than 0 is stable isn't known.", "At each structure's end our DFT code searched for a lower electronic state, with the net spin free. The atoms were held in that search, so it can miss a state that is lower only once they have moved. For the states that count it found none more than 0.03 eV lower.", "With r²SCAN, VASP also relaxed the states that are stable or nearly so in a larger supercell, of 252 atoms whose images lie 14.5 Å apart, and corrected them likewise. That changed their energies by −0.04 eV at +1, −0.02 eV at 0, −0.01 eV at −1 and −0.06 eV at −2. HSE06 wasn't run in that cell, and its energies at those charges are given the same changes. Any other charge takes the change of the nearest one that was repeated without a trapped carrier. Where its own hole is spread and not trapped, that state takes the change of the one without it.", "As the Fermi level rises through the gap, the defect's charge seems to go from +2 to 0, then −1, then −2. (+2/0) isn't settled, and came out 0.01 eV above the valence-band top and 6.45 eV below the conduction-band bottom. It takes more than one electron at once (negative U), and there the charge +1 lies 0.15 eV higher. (0/−1) lies 3.49 eV above the valence-band top and 2.97 eV below the conduction-band bottom. (−1/−2) lies 3.49 eV above the valence-band top and 2.96 eV below the conduction-band bottom.", "Counting from the valence-band top, the study from r²SCAN's energies, in HSE06's gap of 6.45 eV on r²SCAN's structure, has (+1/0) at 0.25 eV; (0/−1) at 3.52 eV; (−1/−2) at 3.63 eV. That study's energy at a charge of +1 isn't plain r²SCAN's, whose self-interaction tends to spread a carrier. The trapped hole's energy is taken from its orbital, as calculated in the same structure without that carrier. Not all of that study's levels are settled.", "At a charge of 0, it has 8 O at 2.16 to 2.33 Å, where Zr had 8 O at 2.14 to 2.27 Å. At a charge of −1, with one unpaired electron and 38% of the atoms' spin on one Pb, it has 8 O at 2.25 to 2.43 Å, where Zr had 8 O at 2.14 to 2.27 Å. At a charge of +2, it has 7 O at 2.08 to 2.34 Å, where Zr had 8 O at 2.14 to 2.27 Å (of which 1 O is now 2.65 Å away), and lies 0.3 Å off the site, and 2 O atoms have moved 0.7 to 1.0 Å off their sites, and two O have formed a bond of 1.45 Å. At a charge of −2, it has 8 O at 2.34 to 2.53 Å, where Zr had 8 O at 2.14 to 2.27 Å.", "The defect's own relaxation in HSE06 gained 0.07 eV at +2, 0.01 eV at +1, 0.01 eV at 0, 0.00 eV at −1 and 0.01 eV at −2.", "At a charge of −1 the defect can capture a hole from the valence-band top, which frees 3.49 eV. The atoms then move, by 1.5 amu^½ Å in mass-weighted distance, and give 1.11 eV to phonons, so the emission peaks at 2.37 eV. Of that relaxation, 0.34 eV is the correction for the cell's size, mostly for the ions' polarisation beyond it. The motion and its forces are only those within the cell. By the forces that set off that motion, the phonons' mean energy is 79 meV, and so the Huang–Rhys factor is 14. That makes the band 0.70 eV wide at half its height in the cold, and 0.73 eV at 300 K. The two states' parabolas cross 1.3 eV up, which is the classical barrier to capture without light. Any error in HSE06's gap passes into these energies. Stiff modes rule the phonons' mean energy, so the Huang–Rhys factor is a lower bound. This hybrid's light, as it's calculated here, wasn't checked against measurement.", "Spin–orbit coupling is left out, and could move a level in the 6p shell of Pb by half an eV or more, though hardly one in its 6s shell. That near the valence-band top, and at so high a charge, (+2/0) may not lie in the gap at all, given the error of the correction for the cell's size.", "The charge −1 is stable by only 0.01 eV, which is within this method's error, so it may not be stable at all. HSE06 often makes so wide a gap too narrow, by a few tenths of an eV or, in the widest, by over 2 eV, so levels may lie further from one edge or both than is given, and one just inside the true gap may be missed.", "This Pb has no valence electron left to give once the defect's charge is 0, so at +2 the further holes are on the host's atoms."], "on DD-RSH-CAM": ["Our DFT code then relaxed the perfect cell and five of the defect's structures in DD-RSH-CAM, on the same lattice. The perfect cell's atoms moved by up to 0.01 Å, which gained 0.12 eV, and the defect's structures were given the same moves beforehand. The valence-band top and the gap of 8.00 eV are DD-RSH-CAM's by our DFT code for the crystal's own cell, whose atoms were relaxed likewise, but on a k-mesh and with its symmetry kept. That narrowed the gap by 0.01 eV. DD-RSH-CAM's share of exact exchange falls from 100% at short range to 26% at long range, which is the inverse of the crystal's electronic permittivity, and is half way between at 0.3 Å. Where a band edge is made of d levels whose shell isn't full, DD-RSH-CAM's gap can be far too wide: by 1 to 3 eV in the monoxides from MnO to NiO (Liu et al., 2020, J. Phys.: Condens. Matter 32, 015502). In our tests it is 0.7 eV too wide in TiO₂, whose shell is empty, and in LiCoO₂, whose cobalt has no moment, it is 6.5 eV where HSE06 gives 4.2.", "The study in r²SCAN has these doubts. A hole traps itself beside it by 0.25 eV, and in the perfect crystal by 0.32 eV, so the defect hardly binds it, and the energy and levels at a charge of +1 aren't counted. The hybrid started only from its structures, so a level beside a charge of +1 isn't settled here either.", "At a charge of +2, some of the holes are in a bond between the host's own O atoms. In DD-RSH-CAM the lowest such bond that we found in the perfect crystal, calculated likewise, has its own level (+2/0) 1.01 eV above the valence-band top. The defect's state in DD-RSH-CAM lies 0.07 eV higher than it would with such holes in such bonds far away (by that bond's energy in the first supercell), so they are taken as the host's, and that method counts no charge from +2 up. Whether a charge more positive than +1 is stable isn't known.", "At each structure's end our DFT code searched for a lower electronic state, with the net spin free. The atoms were held in that search, so it can miss a state that is lower only once they have moved. For the states that count it found none more than 0.03 eV lower.", "With r²SCAN, VASP also relaxed the states that are stable or nearly so in a larger supercell, of 252 atoms whose images lie 14.5 Å apart, and corrected them likewise. That changed their energies by −0.04 eV at +1, −0.02 eV at 0, −0.01 eV at −1 and −0.06 eV at −2. DD-RSH-CAM wasn't run in that cell, and its energies at those charges are given the same changes. Any other charge takes the change of the nearest one that was repeated without a trapped carrier. Where its own hole is spread and not trapped, that state takes the change of the one without it.", "As the Fermi level rises through the gap, the defect's charge seems to go from +2 to +1, then 0, then −2. (+2/+1) isn't settled, and came out 1.01 eV above the valence-band top and 6.99 eV below the conduction-band bottom. (+1/0) isn't settled, and came out 1.02 eV above the valence-band top and 6.98 eV below the conduction-band bottom. (0/−2) lies 4.43 eV above the valence-band top and 3.56 eV below the conduction-band bottom. It takes more than one electron at once, but there the charge −1 lies 0.03 eV higher, so near that a negative U isn't shown.", "Counting from the valence-band top, the study from r²SCAN's energies, in HSE06's gap of 6.4 eV, has (+1/0) at 0.25 eV; (0/−1) at 3.52 eV; (−1/−2) at 3.63 eV. That puts (+1/0) 6.20 eV, (0/−1) 2.93 eV and (−1/−2) 2.82 eV below HSE06's conduction-band bottom. That study's energy at a charge of +1 isn't plain r²SCAN's, whose self-interaction tends to spread a carrier. The trapped hole's energy is taken from its orbital, as calculated in the same structure without that carrier. Not all of that study's levels are settled.", "At a charge of 0, it has 8 O at 2.16 to 2.31 Å, where Zr had 8 O at 2.15 to 2.26 Å. At a charge of +1, with one unpaired electron and 85% of the atoms' spin on one O, it has 8 O at 2.09 to 2.36 Å, where Zr had 8 O at 2.15 to 2.26 Å. At a charge of +2, it has 7 O at 2.08 to 2.35 Å, where Zr had 8 O at 2.15 to 2.26 Å (of which 1 O is now 2.65 Å away), and lies 0.3 Å off the site, and one O atom has moved 1.0 Å off its site, and two O have formed a bond of 1.44 Å. At a charge of −2, it has 8 O at 2.35 to 2.53 Å, where Zr had 8 O at 2.15 to 2.26 Å.", "The defect's own relaxation in DD-RSH-CAM gained 0.17 eV at +2, 0.19 eV at +1, 0.01 eV at 0, 0.01 eV at −1 and 0.03 eV at −2.", "The following capture's numbers are only for information, and aren't settled, since one of its two states isn't counted as stable. At a charge of −2 the defect can capture a hole from the valence-band top, which frees 4.40 eV. The atoms then move, by 1.4 amu^½ Å in mass-weighted distance, and give 1.03 eV to phonons, so the emission peaks at 3.37 eV. Of that relaxation, 0.31 eV is the correction for the cell's size, mostly for the ions' polarisation beyond it. The motion and its forces are only those within the cell. By the forces that set off that motion, the phonons' mean energy is 79 meV, and so the Huang–Rhys factor is 13. That makes the band 0.67 eV wide at half its height in the cold, and 0.70 eV at 300 K. The two states' parabolas cross 2.8 eV up, which is the classical barrier to capture without light. Any error in DD-RSH-CAM's gap passes into these energies. This capture is at the level (−1/−2), 4.40 eV above the valence-band top and 3.60 eV below the conduction-band bottom. That isn't among the levels above, since the state at a charge of −1 misses being stable by 0.03 eV where it comes nearest. In that state, with one unpaired electron and 40% of the atoms' spin on one Pb, it has 8 O at 2.26 to 2.43 Å, where Zr had 8 O at 2.15 to 2.26 Å.", "Spin–orbit coupling is left out, and could move a level in the 6p shell of Pb by half an eV or more, though hardly one in its 6s shell.", "The search can miss holes that are trapped on separate anions, and the hybrid was given a further start for them only where its notes say so, on one choice of atoms. So a state with several holes may lie lower than any here, by some tenths of an eV or more, which would move or add levels on the valence band's side.", "This Pb has no valence electron left to give once the defect's charge is 0, so at +2 the further holes are on the host's atoms."]}, "run_times": ["HSE06 single point, with a search for lower states, in our DFT code, 2 runs (96 atoms): 336 to 385 s each on 8 vCPUs (AMD EPYC, Intel Xeon).", "HSE06 relaxation, with a search for lower states, in our DFT code, 6 runs (96 atoms): 219 to 2,226 s each on 8 vCPUs (AMD EPYC, Intel Xeon).", "HSE06 band edges of the host in our DFT code (12 atoms): 14 s on 16 vCPUs (AMD EPYC).", "HSE06 relaxation of the host's own cell in our DFT code (12 atoms): 37 s on 8 vCPUs (Intel Xeon).", "HSE06 band edges of the host in our DFT code (12 atoms): 145 s on 8 vCPUs (Intel Xeon).", "DD-RSH-CAM single point, with a search for lower states, in our DFT code, 2 runs (96 atoms): 502 to 680 s each on 8 vCPUs (AMD EPYC).", "DD-RSH-CAM relaxation, with a search for lower states, in our DFT code, 6 runs (96 atoms): 500 to 4,561 s each on 8 vCPUs (AMD EPYC, Intel Xeon).", "DD-RSH-CAM band edges of the host in our DFT code (12 atoms): 18 s on 16 vCPUs (AMD EPYC).", "DD-RSH-CAM relaxation of the host's own cell in our DFT code (12 atoms): 68 s on 8 vCPUs (AMD EPYC).", "DD-RSH-CAM band edges of the host in our DFT code (12 atoms): 216 s on 8 vCPUs (Intel Xeon).", "HSE06 single point of a reference in our DFT code, 2 runs (1 to 2 atoms): 18 to 41 s each on 8 vCPUs (AMD EPYC).", "r²SCAN single point, with a search for lower states, in our DFT code, 5 runs (96 atoms): 43 to 169 s each on 8 vCPUs (AMD EPYC, Intel Xeon).", "r²SCAN single point of a reference in our DFT code, 2 runs (1 to 2 atoms): 4 to 8 s each on 8 vCPUs (AMD EPYC).", "G₀W₀ of the host in our DFT code (12 atoms): 8 s on 16 vCPUs (AMD EPYC).", "G₀W₀ of a doped supercell in our DFT code, 2 runs (96 atoms): 80 to 82 s each on 16 vCPUs (AMD EPYC)."]}